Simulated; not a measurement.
{"subject": "Diffusion of one O adatom on bare α-quartz SiO₂(0001), closed by siloxane bridges", "series": ["Adatoms on bare α-quartz SiO₂(0001), closed by siloxane bridges, in which the adatom changes", "O adatoms on bare faces of compounds and semiconductors, in which the substrate changes"], "substrate": "The cell has H₁₄O₇₇Si₃₅ and one adatom, in 12.88 × 12.88 Å at 120°, and is 23.4 Å high. The slab was cut from the bulk crystal, with five planes of Si. Its lowest layers are held at the bulk's places, and their cut bonds are capped with OH. Its top was annealed with the learned potential PET-MAD-S 1.6, and r²SCAN+rVV10 then chose among several forms. Its lattice constants are r²SCAN+rVV10's. Its highest filled level lies at its back. The clean slab was relaxed in each semilocal method, also from one random shake, which found nothing lower by over 0.02 eV.", "method": {"r²SCAN+rVV10": "Plane-wave PAW in the DFT code, with a cutoff of 570 eV (the middle of a smooth one), 2 × 2 k-points centred on Γ, Gaussian smearing of 0.01 eV extrapolated to zero, and a dipole correction. Spin is collinear, with a free moment. Each site and saddle is converged to 0.03 eV/Å on DFT's own forces, and each saddle's DFT curvature along its path is negative or nearly zero, unless a doubt says otherwise. Forces had an SCF tolerance of 1e-6 eV an atom, which is looser than the default. Each energy had the default, and the program's search for lower electronic states.", "rev-vdW-DF2": "Converged in the same way in the same cell, with a cutoff of 510 eV. Its points began at r²SCAN+rVV10's, and it had no search of its own for other sites or paths.", "PBEsol": "Converged in the same way in the same cell, with a cutoff of 510 eV. Its points began at r²SCAN+rVV10's, and it had no search of its own for other sites or paths.", "HSE06+D3(BJ)": "Single points on r²SCAN+rVV10's structures, at 510 eV, with the search for lower electronic states. D3 has its published weights, under which its coefficients can jump along a path, so the barriers are HSE06's without it. Only each route's highest saddle was repeated.", "search": "The learned potential PET-MAD-S v1.6.0 and then PET-OMat-S v1.0.0, corrected to this case's 219 r²SCAN+rVV10 points, proposed the structures. From 18 unlike places it found 33 sites and traced 77 paths between sites. Exchange with the surface's atoms isn't covered. Every energy here is DFT's, but which sites a saddle joins, and the stability of each point in other directions, rest on that corrected potential. Routes that stop at a minimum beneath the surface weren't sought.", "left_out": "The energies have no zero-point or thermal part, and no spin–orbit coupling. The cell is neutral, and the surface has no defects but those named."}, "known_errors": ["Against 87 measured barriers on flat faces, mostly of metals, r²SCAN+rVV10's median error is 26% (0.08 eV), more often too high than too low, which misses our mark of 20%. Between cases that share an adatom or a substrate and differ by over 0.1 eV, it has the right order in 169 of 186 pairs, with a mean error of 47% of the mean difference. The measurements have errors too, and those of different laboratories sometimes differ severalfold. Only 9 of them aren't on metals (Ge(001), Si(001), TiO2(110), graphene), and there the median error is 31% (0.09 eV), or 26% in PBEsol.", "Against 26 measured adsorption energies of metal atoms, nearly all on metals, r²SCAN+rVV10's median error is 26% (0.53 eV; always guessing the measured median gives 15%), and it binds too strongly in 21. That misses our mark of 10%.", "A harder search from other starts, begun on another potential, was made for 19 random cases of this sort (4 slower ones, on the less symmetric faces above all, had not ended, and may do worse). It changed 1 of 18 barriers by over 0.03 eV (+0.12 eV), and 3 more had a value in only one of the searches. Rearranged structures are only met by chance, and it met one over 0.1 eV below the usual search's lowest in 4 of those cases. In one its lowest site was 0.1 eV (3%) lower.", "Thicker or wider slabs of this sort weren't tried with an adatom."], "meanings": "An adsorption energy is from the clean slab and the free atom, and is negative where the atom binds. A barrier for hopping is the highest saddle on the lowest route that was found from the adatom's lowest site to a copy of it, less that site's energy. A structure counts as rearranged, and not as a site, if an atom of the slab has left its place, or if the adatom lies over 2 Å below where it would touch the slab from above (by covalent radii).", "doubts": ["Some of these results are doubtful; see the notes after them."], "not_found": ["r²SCAN+rVV10 has no barrier for hopping in the easiest direction, as its search ended with no route whose site and highest saddle it had both matched to converged ones.", "The adsorption energy isn't given in r²SCAN+rVV10, as another search converged a lower site.", "The adsorption energy isn't given in rev-vdW-DF2, as another search converged a lower site.", "The adsorption energy isn't given in PBEsol, as another search converged a lower site.", "The adsorption energy isn't given in HSE06+D3(BJ), as another search converged a lower site."], "sites_and_saddles_in_r²SCAN+rVV10": {"lowest site": {"nearest_neighbours_A": "1 O at 2.57, 1 O at 3.13, 1 Si at 3.17, 1 O at 3.26, 1 Si at 3.42", "height_over_the_clean_slab's_outermost_atom_A": 2.32, "most_displaced_atom_of_the_slab": "O, by 0.01 Å", "adatom's_Bader_charge_e": -0.02, "adatom's_Hirshfeld_moment_muB": 1.95, "cell's_moment_muB": 2.0, "highest_filled_and_lowest_empty_level_at_the_sampled_k_points_from_the_vacuum_eV": {"r²SCAN+rVV10": [-7.85, -5.42], "HSE06+D3(BJ)": [-9.0, -4.66]}, "atoms_around_the_adatom_A": "O 0.00 0.00 0.00; O -0.43 -0.78 -2.41; O 0.08 1.80 -2.56; Si -0.96 0.65 -2.95; O 2.19 -0.67 -2.32; Si 0.92 -1.43 -2.97; O -2.41 0.92 -2.32; O 1.00 -2.98 -2.55"}}, "clean_surface": {"band_edges_on_a_Γ_centred_3x3_mesh_from_the_vacuum_eV": {"r²SCAN+rVV10": [-8.75, -2.25], "HSE06+D3(BJ)": [-9.68, -1.99]}, "the_same_at_the_k_points_of_the_adatom's_runs,_which_can_miss_the_edges": {"r²SCAN+rVV10": [-8.75, -2.25], "HSE06+D3(BJ)": [-9.68, -1.99]}}, "free_atom": {"moment_muB": {"r²SCAN+rVV10": 2.0, "rev-vdW-DF2": 2.0, "PBEsol": 2.0, "HSE06+D3(BJ)": 2.0}}, "notes_on_the_results": {"doubts": ["The search in r²SCAN+rVV10 stopped at its limit of paths or time, with rival routes untraced, so a barrier may be too high."]}, "run_times": ["r²SCAN+rVV10 relaxation of a clean slab (126 atoms): 133 s on 16 vCPUs (AMD EPYC).", "search for sites and paths on the learned potential PET-MAD-S v1.6.0 (127 atoms): 3,230 s on 8 vCPUs (Intel Xeon).", "r²SCAN+rVV10 single points that steer the search in the DFT code, 24 runs (127 atoms): 134 to 238 s each on 16 vCPUs (AMD EPYC).", "search for sites and paths on the learned potential PET-MAD-S v1.6.0, corrected to the DFT points so far (127 atoms): 10,883 s on 8 vCPUs (Intel Xeon).", "search for sites and paths on the learned potential PET-MAD-S v1.6.0, corrected to the DFT points so far, 3 runs (127 atoms): 12,313 to 22,504 s each on 16 vCPUs (AMD EPYC, Intel Xeon).", "r²SCAN+rVV10 single points that steer the search in the DFT code, 31 runs (127 atoms): 15 to 51 s each on one H100.", "r²SCAN+rVV10 points that settle a minimum, and its search for lower states, in the DFT code, 6 runs (127 atoms): 34 to 169 s each on one H100.", "r²SCAN+rVV10 points that settle a saddle, and its search for lower states, in the DFT code, 10 runs (127 atoms): 57 to 135 s each on one H100.", "search for sites and paths on the learned potential PET-OMat-S v1.0.0, corrected to the DFT points so far, 2 runs (127 atoms): 9,052 to 9,287 s each on 16 vCPUs (AMD EPYC, Intel Xeon).", "r²SCAN+rVV10 single point of a clean slab, with the search for lower states, in the DFT code (126 atoms): 94 s on 16 vCPUs (AMD EPYC).", "r²SCAN+rVV10 states of a free atom in the DFT code (1 atoms): 51 s on 8 vCPUs (AMD EPYC).", "r²SCAN+rVV10 single point of a clean slab, for its band edges, in the DFT code (126 atoms): 9 s on one H200.", "rev-vdW-DF2 relaxation of a clean slab, 2 runs (126 atoms): 51 to 111 s each on 16 vCPUs (AMD EPYC).", "rev-vdW-DF2 single point of a clean slab, with the search for lower states, in the DFT code (126 atoms): 117 s on 16 vCPUs (AMD EPYC).", "rev-vdW-DF2 states of a free atom in the DFT code (1 atoms): 38 s on 8 vCPUs (AMD EPYC).", "rev-vdW-DF2 points that settle a minimum, and its search for lower states, in the DFT code (127 atoms): 56 s on one H100.", "PBEsol relaxation of a clean slab, 2 runs (126 atoms): 35 to 86 s each on 16 vCPUs (AMD EPYC).", "PBEsol single point of a clean slab, with the search for lower states, in the DFT code (126 atoms): 106 s on 16 vCPUs (AMD EPYC).", "PBEsol states of a free atom in the DFT code (1 atoms): 16 s on 8 vCPUs (AMD EPYC).", "PBEsol points that settle a minimum, and its search for lower states, in the DFT code (127 atoms): 60 s on one H100.", "HSE06+D3(BJ) single point of a clean slab, with the search for lower states, in the DFT code (126 atoms): 33 s on one H200.", "HSE06+D3(BJ) states of a free atom in the DFT code (1 atoms): 41 s on 8 vCPUs (AMD EPYC).", "HSE06+D3(BJ) single point of a clean slab, for its band edges, in the DFT code (126 atoms): 13 s on one H100.", "HSE06+D3(BJ) single points, with the search for lower states, in the DFT code (127 atoms): 88 s on one H100."]}